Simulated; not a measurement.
{"material": "amorphous Y₄₁Si₂₂Lu₂₁Hf₁₆ oxide", "nominal_atomic_percent": {"Hf": 5.95, "Lu": 7.81, "O": 62.83, "Si": 8.18, "Y": 15.24}, "how_its_cells_were_made": "The learned potential PET-MAD-S 1.6 cooled 6 melts of about 100 atoms (starting temperature 3600 to 4200 K) at 80 to 250 K/ps, with its pressure corrected to DFT's, to 45% of their starting temperature, and then to 300 K in a few ps. VASP, in r²SCAN+rVV10 without spin, then relaxed each glass's atoms and volume at 0 K. Springs kept the hot anions from pairing. So fast a quench leaves more disorder than a real glass has, and the composition may really crystallise or unmix.", "cell": "Number 3 of 6. One cell's values scatter about the glass's.", "atoms_in_the_cell": {"Hf": 6, "Lu": 7, "O": 61, "Si": 8, "Y": 15}, "structure": {"method": "A learned potential's quench, last relaxed in r²SCAN+rVV10 by our DFT code.", "cubic_cell_side_angstrom": 11.106, "positions_angstrom": {"Hf": [[10.34, 6.53, 0.72], [2.15, 3.95, 7.47], [5.89, 7.99, 10.6], [0.7, 1.13, 5.38], [7.78, 5.11, 9.41], [7.26, 10.62, 2.73]], "Lu": [[8.3, 3.2, 3.13], [4.52, 6.27, 7.23], [9.34, 9.74, 11.09], [0.46, 3.58, 10.94], [10.79, 5.95, 8.54], [3.07, 6.38, 10.14], [2.85, 3.93, 4.43]], "O": [[8.43, 9.39, 3.83], [8.92, 5.52, 7.75], [7.29, 3.24, 9.57], [3.67, 4.91, 0.61], [2.88, 0.0, 9.43], [8.24, 0.11, 1.13], [0.5, 7.17, 2.3], [1.85, 5.89, 4.46], [3.84, 10.83, 7.13], [6.86, 6.23, 10.77], [1.18, 4.23, 2.63], [6.31, 6.13, 2.86], [7.15, 3.18, 1.38], [1.72, 7.9, 9.32], [10.16, 1.6, 6.3], [8.71, 10.03, 7.41], [1.45, 3.08, 5.81], [10.12, 2.87, 1.56], [10.55, 1.77, 10.1], [4.05, 7.54, 0.62], [10.8, 8.1, 7.62], [3.29, 0.03, 0.72], [5.71, 1.67, 6.91], [4.97, 1.51, 10.13], [3.59, 4.85, 8.71], [0.42, 7.76, 5.07], [3.12, 2.19, 8.03], [1.26, 0.43, 7.36], [1.7, 2.18, 0.8], [2.85, 0.78, 4.81], [5.23, 0.01, 2.92], [4.53, 8.09, 3.65], [9.34, 8.18, 1.32], [5.68, 10.62, 5.45], [3.0, 7.76, 6.11], [10.23, 3.62, 4.03], [8.89, 6.76, 4.89], [1.08, 5.76, 0.12], [5.1, 9.94, 10.65], [3.78, 4.46, 6.21], [4.26, 2.8, 3.16], [1.27, 5.88, 6.94], [6.29, 5.09, 7.85], [6.93, 3.73, 4.63], [9.64, 5.06, 10.41], [8.3, 0.26, 9.52], [7.61, 1.26, 3.66], [4.8, 7.37, 9.08], [10.36, 7.7, 10.07], [11.1, 10.38, 4.88], [4.08, 5.47, 3.42], [7.61, 8.87, 9.68], [11.04, 10.1, 9.45], [2.47, 9.83, 3.01], [0.75, 4.08, 8.87], [9.32, 5.65, 2.24], [5.74, 6.54, 5.42], [6.56, 8.87, 1.61], [11.09, 10.34, 1.13], [6.18, 10.39, 8.11], [0.77, 1.68, 3.35]], "Si": [[5.46, 0.07, 6.93], [2.74, 0.62, 7.92], [5.14, 6.61, 3.9], [7.67, 10.13, 8.65], [1.67, 6.93, 5.72], [0.28, 8.56, 9.06], [0.06, 3.04, 2.81], [4.21, 0.16, 10.47]], "Y": [[5.21, 3.1, 8.6], [10.72, 5.81, 3.96], [0.36, 9.33, 2.97], [7.99, 7.45, 2.81], [5.33, 4.34, 1.78], [4.34, 9.37, 1.77], [7.53, 5.31, 5.97], [9.67, 8.87, 5.78], [3.6, 9.77, 4.96], [1.12, 0.39, 10.91], [5.71, 1.76, 4.54], [2.88, 1.15, 2.57], [8.39, 2.0, 11.08], [2.42, 6.09, 2.01], [10.13, 0.71, 8.16]]}}, "density": {"method": "The volume that VASP's r²SCAN+rVV10 gave after the learned potential's quench.", "known_error": "It was 4% from the measured density (root mean square) in 45 oxide glasses and dense films.", "g_per_cm3": 5.86}, "thermal_conductivity": {"method": "Calculated by the harmonic theory of Allen and Feldman, in r²SCAN+rVV10 without spin, by our plane-wave PAW DFT code. That relaxed the cell's atoms again at its volume, to 0.003 eV/Å, and found its force constants by perturbation theory, at 500 eV and Γ. They were interpolated to 4×4×4 wavevectors, with the long-ranged forces of the Born charges. A mode's diffusivity sums its couplings to the others by the heat flux, and we gave that sum's delta function a Gaussian's standard deviation of 1.1 meV, which is four spacings of the lower half of the modes. The modes have Bose–Einstein statistics, and the structure is frozen at every temperature. Anharmonicity, the long free paths of sound waves, any electrons' heat and a film's interfaces are left out.", "known_error": "It usually reads low, and it failed its check on films. For about 55 bulk oxide glasses at room temperature, it gave a median 0.8 of the measured value, and 0.65 to 1.1 for eight in ten. About a quarter of those were measured as diffusivities, which we multiplied by our own heat capacities. For 19 oxide and nitride films the median was 0.8 too, but that range was 0.5 to 1.6, and it predicted the changes between one laboratory's films no better than assuming none. In–Zn and In–Ga–Zn oxides read 0.45 to 0.75, and no oxide of Hf or Zr could be checked. Other temperatures are nearly unchecked, and the cold values can be much lower still, as Si₃N₄'s was at 100 K.", "cautions": ["Some of these results are doubtful; see the notes after them."], "at_300_k_w_per_m_k": 0.677, "along_x_y_and_z_at_300_k_w_per_m_k": [0.664, 0.649, 0.719], "by_temperature_w_per_m_k": {"100 K": 0.368, "150 K": 0.491, "200 K": 0.577, "250 K": 0.636, "300 K": 0.677, "400 K": 0.728, "500 K": 0.757, "600 K": 0.774}, "notes_on_the_results": {"cautions": ["In this cell, some interpolated modes away from Γ are imaginary, and are left out."]}}, "dielectric_response": {"method": "Perturbation theory in r²SCAN+rVV10 by our DFT code, on a shifted 2×2×2 mesh, with the ions' part from the harmonic modes at Γ. One soft mode can dominate that part in a cell.", "known_error": "These weren't themselves checked against measurements. In 356 oxide cells both constants were a median 2% above those of a method in VASP, whose static constant erred by about 25% against measured oxides. That one was 1.6 to 1.8 times too high for five of nine films with much La or Zr, and only 0.4 to 0.6 of the four highest measured constants, those of Nb₂O₅, SrTa₂O₆, LaLuO₃ and a bismuth borate.", "electronic_dielectric_constant": 3.47, "static_dielectric_constant": 13.5, "mean_born_charges_e": {"Hf": 4.63, "Lu": 3.6, "O": -2.2, "Si": 3.28, "Y": 3.66}}, "notes_on_the_results": {"remarks": ["1 of the 6 melts showed Bragg peaks at first, and ended amorphous only when cooled again, faster."]}, "run_times": ["r²SCAN+rVV10 relaxation, perturbation theory with a field and Allen–Feldman sums in our DFT code (97 atoms): 707 s on 16 vCPUs (AMD EPYC)."]}